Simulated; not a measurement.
{"material": "amorphous Bi₆₈Nb₂₀Ti₁₂ oxide", "family": "optical oxide films and glasses", "design": {"base": "Bi", "second": "Nb", "second_percent": 20, "third": "Ti", "third_percent": 12, "fourth": null, "fourth_percent": 0}, "nominal_atomic_percent": {"Bi": 24.64, "Nb": 7.25, "O": 63.77, "Ti": 4.35}, "method": "One cell of this glass, which learned potentials quenched from the melt and DFT then relaxed. One cell's values scatter about the glass's. Springs kept the hot anions from pairing. So fast a quench leaves more disorder than a real glass has, and the composition may really crystallise or unmix. VASP then calculated the cells in r²SCAN+rVV10 at one k-point, without spin. A cell counts as relaxed if no force is over 0.15 eV/Å. A learned potential proposes how the ions follow a strain or a field, and directions in which it slides are pinned. That can leave one cell's modulus a fifth too high. The moduli are Voigt's averages, an upper bound. Neighbours are counted within 1.32 times the cation's usual distance to its three nearest anions, and their means are over the cations. The mean bond length averages each kind of bond's median. The formation energy is from the elements' crystals and molecules, whose runs had their own cutoff and k-meshes, with no correction. The electrons' responses are plain r²SCAN's. The spectrum is of independent electrons on a finer mesh, with the empty bands raised by HSE06's shift. Tauc's line is fitted where α is 30,000 to 200,000 per cm, and no gap is given where it ends well below the cells' lowest transitions. The index is at 633 nm, from ε∞ in a finite field, with that spectrum's dispersion.", "check_against_measurements": {"summary": "Against measurements on dense films and bulk glasses of oxides and oxynitrides, this method's mean error, and its root-mean-square error in a change, were: density 1% low and 5% (45 cases); Young's modulus 18% low and 21% (29 cases); index 1% high and 3% (34 cases); dielectric constant κ 3% low and 37% (76 cases); Tauc gap 13% low and 23% (31 cases, and 1 with no value). Over amorphous materials of all sorts, they were 1% high and 2% for 50 bond lengths, and 1% high and 13% for 53 coordination numbers. No formation energy or thermal conductivity was compared.", "properties": {"density": {"bar": "met", "least_change_taken_as_resolved": "12%"}, "Young's modulus": {"bar": "missed, with an error in a change of 21% (23% among films), against a bar of 11% and 64% for predicting no change", "least_change_taken_as_resolved": "26%"}, "refractive index": {"bar": "missed, with an error in a change of 4.1% among films, against a bar of 3.5% and 19% for predicting no change", "least_change_taken_as_resolved": "7%"}, "dielectric constant κ": {"bar": "missed, with an error in a change of 37% (45% among films), against a bar of 15% and 90% for predicting no change", "least_change_taken_as_resolved": "57%"}, "Tauc gap": {"bar": "missed, with an error in a change of 23%, against a bar of 9% and 39% for predicting no change", "least_change_taken_as_resolved": "26%"}, "mean bond length": {"bar": "missed, with an error in a change of 2.7% among films, against a bar of 2% and 22% for predicting no change", "least_change_taken_as_resolved": "4%"}, "mean coordination number": {"bar": "missed, with an error in a change of 13% (15% among films), against a bar of 10% and 69% for predicting no change", "least_change_taken_as_resolved": "17%"}}}, "atoms_in_the_cell": {"Bi": 25, "Nb": 7, "O": 63, "Ti": 4}, "density_g_per_cm3": 7.349, "youngs_modulus_gpa": 55.622, "mean_coordination": 5.389, "mean_bond_length_angstrom": 2.176, "formation_energy_ev_per_atom": -1.939, "bulk_modulus_gpa": 43.833, "shear_modulus_gpa": 21.584, "hse06_gap_between_levels_at_gamma_ev": 3.642, "failures": ["It gave no response to a field. Its Born charges missed their sum rule by over 0.1 e an atom, as a stalled run's can, and it is left out."], "structure_from_the_learned_potential": {"cubic_cell_side_angstrom": 11.837, "positions_angstrom": {"Bi": [[9.35, 3.25, 8.498], [3.437, 2.975, 6.914], [4.394, 10.071, 6.949], [9.5, 0.599, 11.204], [0.339, 2.067, 2.109], [1.422, 0.734, 9.009], [3.619, 6.984, 1.351], [6.451, 4.53, 3.823], [9.566, 11.678, 7.96], [7.307, 6.709, 0.433], [6.157, 1.14, 9.004], [10.83, 10.732, 1.932], [11.511, 6.156, 1.054], [6.336, 10.255, 11.07], [3.121, 10.159, 2.709], [9.4, 2.058, 4.589], [0.737, 0.563, 5.173], [0.841, 5.817, 9.178], [0.588, 8.198, 4.002], [6.881, 0.714, 1.815], [8.557, 10.326, 4.9], [4.235, 6.621, 7.497], [11.398, 4.522, 5.83], [5.382, 4.285, 10.626], [3.656, 2.343, 2.824]], "Nb": [[6.127, 0.887, 5.253], [2.937, 10.05, 10.748], [7.553, 8.419, 8.456], [8.229, 6.789, 5.436], [8.739, 3.886, 1.124], [2.569, 5.043, 4.324], [11.32, 8.915, 10.124]], "O": [[8.102, 8.221, 4.283], [7.423, 10.239, 9.18], [11.836, 10.295, 8.77], [9.556, 5.628, 0.559], [4.937, 0.612, 3.869], [7.002, 2.507, 5.16], [9.637, 3.273, 6.446], [8.876, 9.251, 6.855], [2.676, 8.196, 3.391], [10.566, 9.967, 11.375], [1.782, 4.293, 5.93], [2.483, 1.76, 0.987], [4.929, 2.548, 11.771], [11.637, 2.538, 4.851], [4.099, 5.741, 3.158], [4.965, 1.236, 6.734], [9.809, 8.358, 9.004], [2.057, 11.677, 11.053], [7.175, 0.488, 10.941], [10.201, 6.997, 5.846], [1.951, 1.48, 6.884], [4.548, 11.571, 11.561], [7.178, 7.573, 10.01], [5.901, 8.517, 7.601], [11.406, 0.533, 0.679], [3.495, 6.492, 5.494], [11.304, 7.851, 2.197], [7.319, 4.762, 11.364], [9.202, 2.677, 11.569], [1.546, 8.862, 10.322], [4.717, 9.069, 5.077], [3.168, 1.863, 9.677], [5.032, 8.103, 2.447], [3.109, 8.382, 7.659], [8.765, 11.743, 1.238], [11.452, 7.24, 11.072], [6.343, 3.187, 9.082], [7.638, 0.306, 3.767], [0.995, 10.232, 2.882], [2.13, 3.877, 2.874], [5.207, 6.348, 0.167], [8.056, 1.372, 8.104], [4.611, 9.531, 9.994], [7.885, 6.772, 7.286], [2.551, 10.756, 8.654], [9.786, 0.304, 5.896], [2.169, 10.24, 6.138], [6.881, 11.091, 6.01], [3.942, 3.443, 4.858], [7.483, 2.688, 2.083], [11.443, 4.565, 8.011], [6.176, 6.507, 4.873], [0.361, 7.635, 8.107], [3.114, 9.314, 0.713], [11.615, 9.414, 6.355], [2.743, 5.447, 8.407], [8.386, 5.082, 4.702], [10.159, 3.559, 2.238], [1.021, 6.018, 3.927], [11.008, 0.585, 3.332], [7.467, 5.262, 2.095], [2.007, 1.141, 3.531], [10.66, 1.585, 8.693]], "Ti": [[4.693, 7.51, 4.213], [3.565, 1.317, 11.419], [10.53, 8.26, 7.14], [1.442, 9.468, 7.585]]}}, "structure_relaxed_by_dft": {"cubic_cell_side_angstrom": 11.692, "positions_angstrom": {"Bi": [[9.153, 3.226, 8.427], [3.34, 2.916, 6.909], [4.375, 9.97, 6.918], [9.438, 0.589, 11.037], [0.308, 2.158, 2.172], [1.293, 0.728, 8.955], [3.489, 6.872, 1.321], [6.28, 4.459, 3.837], [9.386, 11.484, 7.838], [7.132, 6.729, 0.489], [5.992, 1.127, 8.895], [10.73, 10.587, 1.859], [11.296, 6.065, 1.189], [6.348, 10.086, 10.917], [3.191, 10.064, 2.688], [9.217, 2.053, 4.456], [0.667, 0.496, 5.085], [0.899, 5.7, 9.109], [0.636, 8.154, 4.044], [6.753, 0.69, 1.705], [8.501, 10.2, 4.743], [4.295, 6.509, 7.382], [11.212, 4.475, 5.752], [5.238, 4.207, 10.551], [3.623, 2.342, 2.766]], "Nb": [[6.039, 0.823, 5.173], [2.967, 9.917, 10.603], [7.523, 8.266, 8.335], [8.134, 6.711, 5.326], [8.549, 3.894, 1.07], [2.542, 5.008, 4.308], [11.23, 8.758, 10.015]], "O": [[7.906, 8.112, 4.143], [7.421, 10.124, 9.011], [0.033, 10.226, 8.683], [9.328, 5.698, 0.579], [4.864, 0.572, 3.761], [6.901, 2.454, 5.128], [9.523, 3.173, 6.371], [8.776, 9.106, 6.718], [2.716, 8.054, 3.309], [10.476, 9.829, 11.248], [1.756, 4.248, 5.904], [2.408, 1.822, 0.939], [4.951, 2.412, 0.033], [11.512, 2.541, 4.664], [4.13, 5.627, 3.137], [4.85, 1.11, 6.653], [9.719, 8.249, 8.884], [2.028, 11.485, 10.968], [7.047, 0.489, 10.832], [10.14, 6.957, 5.639], [1.785, 1.461, 6.865], [4.47, 11.333, 11.568], [7.107, 7.525, 9.936], [5.886, 8.343, 7.429], [11.259, 0.598, 0.64], [3.428, 6.496, 5.413], [11.14, 7.84, 2.253], [7.193, 4.744, 11.222], [9.056, 2.677, 11.389], [1.591, 8.705, 10.111], [4.659, 9.081, 4.911], [3.166, 1.832, 9.591], [5.054, 7.955, 2.363], [3.116, 8.247, 7.621], [8.642, 11.488, 1.205], [11.385, 7.117, 10.989], [6.165, 3.199, 8.899], [7.546, 0.296, 3.714], [1.061, 10.159, 2.957], [2.091, 3.886, 2.811], [5.05, 6.352, 0.013], [7.897, 1.358, 7.985], [4.641, 9.532, 9.744], [7.942, 6.628, 7.232], [2.566, 10.663, 8.553], [9.668, 0.296, 5.772], [2.184, 10.092, 6.064], [6.843, 10.92, 5.94], [3.906, 3.419, 4.829], [7.397, 2.657, 2.078], [11.277, 4.503, 7.965], [6.074, 6.414, 4.983], [0.39, 7.521, 7.995], [3.092, 9.09, 0.686], [11.477, 9.35, 6.284], [2.806, 5.265, 8.32], [8.328, 5.028, 4.6], [10.029, 3.67, 2.169], [0.969, 5.943, 3.893], [10.816, 0.566, 3.288], [7.228, 5.215, 2.071], [1.997, 1.122, 3.478], [10.483, 1.547, 8.691]], "Ti": [[4.68, 7.472, 4.138], [3.517, 1.257, 11.319], [10.424, 8.135, 7.014], [1.47, 9.342, 7.54]]}}, "run_times": ["melt and quench on the learned potential PET-MAD-S 1.6 (with VASP's single points, to correct its pressure), 6 runs (99 to 102 atoms): 6,153 to 12,110 s each on 4 vCPUs (AMD EPYC).", "r²SCAN+rVV10 relaxation in VASP, 6 runs (99 to 102 atoms): 1,040 to 12,000 s each on 16 vCPUs (AMD EPYC, Intel Xeon).", "r²SCAN response to a field in VASP, 2 runs (99 to 102 atoms): 4,241 to 6,621 s each on 16 vCPUs (AMD EPYC).", "a step, with no result, 2 runs: 3,727 to 5,957 s each on 16 vCPUs (AMD EPYC, Intel Xeon).", "r²SCAN+rVV10 elastic constants in VASP, 5 runs (99 to 102 atoms): 1,449 to 3,198 s each on 16 vCPUs (AMD EPYC, Intel Xeon).", "HSE06 levels in VASP, 3 runs (99 to 102 atoms): 251 to 391 s each on 16 vCPUs (AMD EPYC, Intel Xeon).", "r²SCAN optical spectrum in VASP, 3 runs (99 to 102 atoms): 1,018 to 1,877 s each on 16 vCPUs (AMD EPYC).", "r²SCAN response to a field in VASP, with no result: 3,848 s on 16 vCPUs (Intel Xeon)."]}